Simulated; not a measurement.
{"formula": "Nb2AlC", "space_group": "P6_3/mmc", "property": "sound speeds, the Debye temperature, and rough estimates of the thermal conductivity", "method": {"name": "Christoffel's equation for sound, starting from the crystal as relaxed in vdW-DF-cx", "program": "VASP 6.6.1", "run_in": "vdW-DF-cx", "by_quantity": ["Debye temperature, longitudinal speed of sound, transverse speed of sound: vdW-DF-cx, from the elastic constants"], "in_general": "The elastic constants, from strained cells in the ground state's own method, give the speeds and the Debye temperature. Cahill's model gives the conductivity of a glass, and Slack's formula a rough one for the crystal, with no scattering calculated and the anharmonicity guessed from Poisson's ratio. In our test on 51 measured crystals, with r²SCAN's elastic constants, Slack's was typically off by a factor of 2.6, either way. The ground state's own program gives the stresses. Our own scripts fit the elastic constants to them, and apply the published formulas."}, "values": {"longitudinal_sound_speed_of_a_polycrystal_in_km/s": 7.28, "shear_sound_speed_of_a_polycrystal_in_km/s": 4.3, "Debye_mean_of_the_sound_speeds_in_km/s": 4.75, "highest_sound_speed_in_any_direction_in_km/s": 7.53, "lowest_sound_speed_in_any_direction_in_km/s": 3.83, "acoustic_impedance_of_a_polycrystal_in_MRayl": 47.2, "Debye_temperature_from_the_elastic_constants_in_K": 581, "least_lattice_thermal_conductivity_at_300_K_by_Cahill's_model_in_W/(m_K)": 1.21, "lattice_thermal_conductivity_at_300_K_by_Slack's_formula_in_W/(m_K)": null}, "structure": {"cell": {"a": 3.095, "c": 13.89}, "sites": [["Nb", "4f", "1/3", "2/3", 0.5894], ["Al", "2c", "1/3", "2/3", 0.25], ["C", "2a", 0, 0, 0]], "relaxed_in": "vdW-DF-cx", "starting_structure": "a calculated one from the Materials Project"}, "notes_on_the_results": {"notes": ["Sound, from the elastic constants by VASP's vdW-DF-cx: in a polycrystal 7.28 km/s lengthwise and 4.30 in shear, from a bulk modulus of 184 GPa, a shear modulus of 120 GPa and a density of 6.48 g/cm³. Its acoustic impedance is 47.2 MRayl.", "The three waves' speeds in km/s are 7.10, 4.75 and 4.19 along a; 6.86, 4.75 and 4.75 along c. Over all directions they range from 3.83 to 7.53.", "Debye temperature: 581 K, from a mean speed of 4.75 km/s, which is over the single crystal's directions and weights the slowest waves most.", "Cahill's model gives 1.21 W/(m K) at 300 K for the conductivity that its lattice would have as a glass, which is roughly the least that it could have.", "In vdW-DF-cx it is a metal, whose electrons carry and scatter heat, so Slack's estimate is left out."]}, "run_times": {"this_calculation": ["The learned potential PET-OMat, finite-difference Hessian to precondition DFT's relaxation, 4 runs (8 atoms): 9 to 10 s each on 4 vCPUs (AMD EPYC), summing to 38 s.", "VASP, vdW-DF-cx relaxation in a fixed cell for the elastic constants, 4 runs (8 atoms, 2,420 k-points): from 4.7 min to 27 min (both of those: 3 steps) on 16 vCPUs, summing to 57 min.", "Together these used 15 vCPU-hours."]}}